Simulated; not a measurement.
{"formula": "La2Co4GaAl", "space_group": "P-3m1", "property": "Bader charges", "method": {"name": "r²SCAN, with Bader's analysis of the density", "program": "our DFT code", "known_error": "In our tests on over 100 crystals, our DFT code's and VASP's mean charges of an element differed by 0.01 e in the median, and by about 0.3 e at most, in perchlorates, where our DFT code's match a calculation with all the electrons."}, "notes": ["Sites are numbered by element in the order of the structure's list, and are given only where an element's atoms differ by 0.05 e or more.", "A Bader charge is not an oxidation state: in a salt it's usually smaller, and in an alloy it also counts how the atoms share the space.", "Our own script averages the atoms' charges, and gives any maximum of the density on a bond between two like atoms of a non-metal or metalloid to those atoms.", "Electrons between the atoms, as in an electride, count as an atom's unless the density has a maximum there.", "The remaining notes are on the crystal's structure and ground state.", "r²SCAN puts the magnetic metals Cr, Fe and Co too low in energy beside many of their compounds, so one that has been made can seem unstable, most of all where that element is among its competing phases.", "r²SCAN can give a metal moments that are too large, or that the real one lacks, and can choose the wrong order."], "structure": {"cell": {"a": 4.202, "c": 10.277}, "sites": [["La", "2d", "1/3", "2/3", 0.2504], ["Co", "2d", "1/3", "2/3", 0.5176], ["Co", "2d", "1/3", "2/3", 0.9837], ["Ga", "1a", 0, 0, 0], ["Al", "1b", 0, 0, 0.5]], "relaxed_in": "r²SCAN", "starting_structure": "a calculated one from the Open Quantum Materials Database"}, "values": {"mean_charges_e": {"La": 1.32, "Co": -0.91, "Ga": -0.36, "Al": 1.35}, "charges_of_unlike_sites_e": {"Co1": -1.35, "Co2": -0.47}, "mean_basin_volumes_Å3": {"La": 25.8, "Co": 18.6, "Ga": 19.6, "Al": 11.8}}, "ground_state": {"method": "r²SCAN", "program": "our DFT code", "energy_above_hull_meV_per_atom": 98, "magnetic_order": "ferromagnetic"}, "run_times": {"this_property": ["Our DFT code, r²SCAN single point with Bader charges (8 atoms, 576 k-points, spin-polarised): 42 s on 4 vCPUs (AMD EPYC)."]}}